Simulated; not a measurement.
{"formula": "Ti2NiPd6", "space_group": "Fmmm", "property": "Bader charges", "method": {"name": "r²SCAN, with Bader's analysis of the density", "program": "our DFT code", "known_error": "In our tests on over 100 crystals, our DFT code's and VASP's mean charges of an element differed by 0.01 e in the median, and by about 0.3 e at most, in perchlorates, where our DFT code's match a calculation with all the electrons."}, "notes": ["Sites are numbered by element in the order of the structure's list, and are given only where an element's atoms differ by 0.05 e or more.", "A Bader charge is not an oxidation state: in a salt it's usually smaller, and in an alloy it also counts how the atoms share the space.", "Our own script averages the atoms' charges, and gives any maximum of the density on a bond between two like atoms of a non-metal or metalloid to those atoms.", "Electrons between the atoms, as in an electride, count as an atom's unless the density has a maximum there."], "structure": {"cell": {"a": 3.939, "b": 11.153, "c": 11.901}, "sites": [["Ti", "8i", 0, 0, 0.3535], ["Ni", "4a", 0, 0, 0], ["Pd", "8h", 0, 0.3363, 0], ["Pd", "16m", 0, 0.1526, 0.1693]], "relaxed_in": "r²SCAN", "starting_structure": "a calculated one from the Alexandria database"}, "values": {"mean_charges_e": {"Ti": 1.56, "Ni": -0.18, "Pd": -0.49}, "charges_of_unlike_sites_e": {"Pd1": -0.43, "Pd2": -0.52}, "mean_basin_volumes_Å3": {"Ti": 9.1, "Ni": 11.9, "Pd": 16.7}}, "ground_state": {"method": "r²SCAN", "program": "our DFT code", "energy_above_hull_meV_per_atom": 51, "magnetic_order": "none"}, "run_times": {"this_property": ["Our DFT code, r²SCAN single point with Bader charges (9 atoms, 648 k-points): 42 s on 4 vCPUs (AMD EPYC)."]}}